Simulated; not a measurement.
{"formula": "MoNi4", "space_group": "I4/m", "property": "plasma frequency and Fermi velocity", "method": {"name": "r²SCAN", "program": "The DFT code and BoltzTraP2 26.3.1", "known_error": "In our tests on 28 metals, its plasma frequencies missed the measured ones by 13% in the median and were mostly too high, most of all in the magnets Fe and FeSn, at 1.7 and 2.6 times the measured."}, "notes": ["BoltzTraP2 interpolated the bands from 537 irreducible k-points. The sums over the Fermi surface are at 300 K, without spin–orbit coupling. The plasma frequency is Drude's, unscreened. All electrons are taken to have one mean free path λ, which isn't calculated. Correlations that make electrons heavier are left out."], "structure": {"cell": {"a": 5.673, "c": 3.52}, "sites": [["Mo", "2a", 0, 0, 0], ["Ni", "8h", 0.1988, 0.4008, 0]], "relaxed_in": "r²SCAN", "starting_structure": "a measured one from the Crystallography Open Database"}, "values": {"plasma_frequency_eV": 3.24, "rms_fermi_velocity_1e5_m_per_s": 2.0, "resistivity_times_mean_free_path_1e-16_ohm_m2": 11.0, "lowest_plasma_frequency_eV": 2.94, "highest_plasma_frequency_eV": 3.77, "resistivity_times_mean_free_path_along_best_axis_1e-16_ohm_m2": 8.86, "resistivity_times_mean_free_path_along_worst_axis_1e-16_ohm_m2": 12.5}, "ground_state": {"method": "r²SCAN", "program": "dft", "energy_above_hull_meV_per_atom": 6, "magnetic_order": "none"}, "notes_on_the_results": {"notes": ["The plasma frequency is 2.94 eV in the ab plane and 3.77 along c, with a root mean square of 3.24.", "The resistivity times λ is 12.5 × 10⁻¹⁶ Ω m² in the ab plane and 8.86 along c, with a harmonic mean of 11.0."]}, "run_times": {"this_property": ["r²SCAN single point with band energies, 3 runs (5 atoms, 768 k-points): from 11 s (bands at 181 k-points) to 39 s (bands at 537 k-points) on 4 vCPUs, summing to 73 s.", "BoltzTraP2, band interpolation and Boltzmann transport, 2 runs (5 atoms): 4 s (6 bands, 181 irreducible k-points) and 5 s (7 bands, 537 irreducible k-points) on 4 vCPUs (AMD EPYC).", "Together these used 5.5 vCPU-minutes."]}}